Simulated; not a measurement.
{"material": "VNi₂ on 6H-SiC(0001)", "family": "contacts to silicon carbide", "design": {"semiconductor": "6H-SiC", "face": "(0001)", "contact": "VNi2"}, "name": "VNi₂ on 6H-SiC(0001)", "semiconductor": "6H-SiC", "semiconductor_face": "(0001)", "contact": "VNi2", "contact_structure": "relaxed from COD 1523674", "contact_space_group": "Immm", "spin": "none, so any magnetic order is left out", "terminating_element": null, "segregated_element": null, "method": "Periodic cells of alternating semiconductor and contact, each with two interfaces and its own orientation of the contact, which takes the strain. The learned potential PET-MAD chose each cell's endings and arrangement. Our DFT code then relaxed all but the semiconductor's middle in r²SCAN (PAW, 480 eV). A barrier joins r²SCAN's Fermi level to the bulk's HSE06 band edges through the electrostatic potential in that middle, with spin–orbit coupling in the valence edge. It is the named face's, and the interface energy is the mean of that face's and the opposite one's. The interface energy is against the bulk semiconductor and the strained contact, whose strain energy is the learned potential's, at the chemical potentials given, which are in the middle of any range that is left free, and against the pure element for any added atoms. That with no reservoir has each cell at the potentials that favour it least, of those that the two crystals allow. A relaxation has settled once its forces are under 0.12 eV/Å and the next step promises under 0.03 eV, or once they are under 0.35 eV/Å and two steps have gained under 0.03 eV.", "check_against_measurements": {"summary": "This method failed its comparison with measurements on such contacts. Against 8 published barriers of cleanly laid or reacted contacts on bare 6H-SiC, it was 0.39 eV off (root mean square), and 0.18 eV too high on average. Seven more, on oxygen-covered 3C-SiC, were 0.71 eV too low. Over all 15, the difference between two contacts was 0.51 eV off, which is worse than the 0.41 eV of predicting none, and had the right sign in only 12 of 23 pairs that differ by 0.2 eV or more. Most compounds, and interface energies, are unchecked. The calculated gaps are 0.11 to 0.14 eV under the measured ones in Hara's thesis (Kyoto University). So these values are this method's, and aren't known to be a real contact's.", "properties": {}}, "notes": ["on this polar face the barrier is rough, as the potential's slope in the semiconductor's middle is followed in a straight line to the face", "every interface is clean and at 0 K; the search lets the outer 3 to 4 Å of each crystal mix, which for a reactive metal can take up most or all of the contact, as that may be only 11 Å thick", "the search is short and can miss the lowest arrangement, and the barriers have no image lowering or band bending", "the k-mesh is shifted to leave out the zone's centre, so states at a band's very edge aren't sampled; a negative barrier means that the Fermi level lies in the band, and its size is rough", "VASP supplied the band edges' small steps from the k-mesh to the true extrema, and the spin–orbit shift", "the search could add or remove outer atoms, so the element that meets the contact needn't be the one that usually ends this face"], "caution": "Some of these results are doubtful; see the notes after them.", "electron_barrier_eV": 1.04, "hole_barrier_eV": 1.87, "hse06_band_gap_eV": 2.91, "interface_energy_J_per_m2": 1.44, "interface_energy_with_no_reservoir_J_per_m2": 1.96, "values_are": "means over the cells", "cells_without_a_result": 0, "barrier_standard_error_eV": 0.16, "barrier_standard_error_is": "from these cells' scatter", "chemical_potentials_against_the_elements_eV": {"Si": -0.36, "C": -0.36, "V": -0.34, "Ni": -0.17}, "cells": [{"contact_face": "(010)", "contact_strains_percent": [6.5, 2.1], "area_angstrom2": 41.0, "formula": "C45Ni32Si50V16", "electron_barrier_eV": 0.76, "hole_barrier_eV": 2.15, "interface_energy_J_per_m2": 1.43, "rough_electron_barrier_at_the_opposite_face_eV": 0.73, "k_mesh": [6, 4, 1], "largest_force_eV_per_angstrom": 0.059, "relaxation_settled": true, "thickest_mixed_layer_angstrom": 0.0, "contact_atoms": 48, "contact_atoms_over_3.6_angstrom_from_the_semiconductors": 30, "structure_from_the_learned_potential": {"lattice_angstrom": [[0.0, 5.329, 0.0], [-7.692, -2.664, 0.0], [-0.777, -0.764, 37.771]], "species": ["V", "Ni", "Ni", "V", "Ni", "Ni", "V", "V", "Ni", "Ni", "Ni", "Ni", "Si", "Si", "Si", "Si", "Si", "C", "C", "C", "C", "C", "Si", "Si", "Si", "Si", "Si", "C", "C", "C", "C", "C", "Si", "Si", "Si", "Si", "Si", "C", "C", "C", "C", "C", "Si", "Si", "Si", "Si", "Si", "C", "C", "C", "C", "C", "Si", "Si", "Si", "Si", "Si", "C", "C", "C", "C", "C", "Si", "Si", "Si", "Si", "Si", "C", "C", "C", "C", "C", "Si", "Si", "Si", "Si", "Si", "C", "C", "C", "C", "C", "Si", "Si", "Si", "Si", "Si", "C", "C", "C", "C", "C", "Si", "Si", "Si", "Si", "Si", "C", "C", "C", "C", "C", "Si", "Si", "Si", "Si", "Si", "Ni", "Ni", "V", "V", "Ni", "Ni", "Ni", "Ni", "V", "V", "Ni", "Ni", "Ni", "Ni", "Ni", "Ni", "V", "V", "Ni", "Ni", "Ni", "Ni", "V", "V", "Ni", "Ni", "Ni", "Ni", "V", "V", "Ni", "Ni", "Ni", "Ni", "V", "V"], "cartesian_positions_angstrom": [[-1.539, 0.878, -15.54], [-6.684, -1.783, -15.494], [-4.085, 0.881, -15.495], [-1.538, 3.554, -15.471], [-6.699, 0.89, -15.452], [-4.068, 3.554, -15.448], [-5.382, 2.213, -13.869], [-5.39, -0.452, -13.868], [-2.819, 2.173, -13.736], [-0.26, 2.176, -13.737], [-0.254, 4.926, -13.702], [-2.826, -0.402, -13.702], [-1.538, 0.908, -12.351], [-3.716, 3.523, -12.254], [-7.054, 0.86, -12.254], [-4.268, 0.874, -12.215], [-6.499, -1.792, -12.213], [-1.539, 0.906, -10.428], [-3.15, 3.542, -10.418], [-7.619, 0.877, -10.419], [-4.565, 0.883, -10.343], [-6.205, -1.782, -10.34], [-1.539, 4.431, -9.869], [-0.016, 1.783, -9.735], [-3.063, 1.783, -9.735], [-4.646, -0.887, -9.724], [-6.125, 1.777, -9.724], [-1.54, 4.435, -7.941], [-0.012, 1.782, -7.862], [-3.067, 1.782, -7.863], [-4.624, -0.892, -7.854], [-6.145, 1.772, -7.854], [-3.07, -0.004, -7.25], [-0.009, -0.004, -7.25], [-1.539, 2.676, -7.235], [-6.159, -0.003, -7.218], [-4.611, 2.662, -7.219], [-6.156, -0.002, -5.336], [-3.073, -0.002, -5.355], [-4.615, 2.663, -5.336], [-0.006, -0.002, -5.356], [-1.539, 2.671, -5.346], [-0.004, 1.774, -4.718], [-4.613, -0.887, -4.716], [-6.157, 1.777, -4.716], [-1.539, 4.442, -4.715], [-3.075, 1.775, -4.718], [0.0, 1.776, -2.831], [-4.615, -0.888, -2.831], [-6.153, 1.776, -2.831], [-1.538, 4.441, -2.831], [-3.077, 1.776, -2.831], [-1.538, 0.888, -2.204], [-6.153, -1.776, -2.204], [0.0, 3.553, -2.204], [-3.077, 3.553, -2.204], [-4.615, 0.888, -2.204], [-1.538, 0.888, -0.317], [-6.153, -1.776, -0.317], [0.0, 3.553, -0.317], [-3.077, 3.553, -0.317], [-4.615, 0.888, -0.317], [-6.153, 0.0, 0.314], [-3.077, 0.0, 0.314], [-4.615, 2.664, 0.314], [0.0, 0.0, 0.314], [-1.538, 2.664, 0.314], [-6.153, 0.0, 2.206], [-3.077, 0.0, 2.206], [-4.615, 2.664, 2.206], [0.0, 0.0, 2.206], [-1.538, 2.664, 2.206], [-1.538, 0.888, 2.831], [-6.153, -1.776, 2.831], [0.0, 3.553, 2.831], [-3.077, 3.553, 2.831], [-4.615, 0.888, 2.831], [-1.54, 0.887, 4.725], [-6.153, -1.774, 4.722], [0.0, 3.553, 4.723], [-3.074, 3.552, 4.725], [-4.615, 0.889, 4.723], [-0.003, 1.776, 5.346], [-4.612, -0.889, 5.345], [-6.153, 1.779, 5.343], [-1.536, 4.44, 5.35], [-3.079, 1.776, 5.35], [-6.154, 1.783, 7.231], [-0.007, 1.777, 7.241], [-4.609, -0.887, 7.241], [-1.53, 4.443, 7.25], [-3.086, 1.778, 7.251], [-6.154, 0.007, 7.848], [-3.069, -0.001, 7.866], [-1.547, 2.664, 7.866], [-7.677, 2.669, 7.873], [-4.63, 2.669, 7.873], [-6.155, -0.0, 9.724], [-3.065, -0.011, 9.777], [-7.667, 2.661, 9.78], [-4.646, 2.662, 9.779], [-1.556, 2.654, 9.777], [-3.122, 1.762, 10.353], [-1.498, 4.426, 10.354], [-7.679, -0.866, 10.412], [-4.631, -0.865, 10.413], [-6.155, 1.718, 10.478], [-4.797, 2.761, 12.09], [-7.508, -2.568, 12.091], [-2.545, 0.132, 12.302], [-2.078, 2.797, 12.305], [-4.894, 0.106, 12.466], [-7.426, 0.102, 12.468], [-1.057, 1.367, 13.929], [-3.567, 4.034, 13.93], [-6.157, -1.27, 13.929], [-6.157, 1.533, 13.95], [-1.041, 4.201, 13.954], [-3.582, 1.535, 13.956], [-4.888, 0.118, 15.551], [-4.892, 2.794, 15.644], [-7.43, 0.119, 15.549], [-7.424, -2.535, 15.645], [-2.331, 0.127, 15.612], [-2.296, 2.792, 15.612], [-1.038, 1.466, 17.273], [-1.035, 4.11, 17.272], [-3.591, 1.445, 17.272], [-3.588, -1.198, 17.276], [-6.16, -1.194, 17.277], [-6.16, 1.442, 17.28], [-4.886, 0.123, 18.955], [-4.894, 2.786, 18.938], [-7.429, 0.122, 18.952], [-7.431, -2.542, 18.943], [-2.311, 0.125, 18.931], [-2.318, 2.788, 18.933], [-1.049, 1.46, 20.608], [-1.048, 4.112, 20.604], [-3.582, 1.463, 20.61], [-3.582, -1.222, 20.605], [-6.162, -1.212, 20.62], [-6.16, 1.458, 20.62]]}, "structure_relaxed_in_r2scan": {"lattice_angstrom": [[0.0, 5.329, 0.0], [-7.692, -2.664, 0.0], [-0.774, -0.75, 37.712]], "species": ["V", "Ni", "Ni", "V", "Ni", "Ni", "V", "V", "Ni", "Ni", "Ni", "Ni", "Si", "Si", "Si", "Si", "Si", "C", "C", "C", "C", "C", "Si", "Si", "Si", "Si", "Si", "C", "C", "C", "C", "C", "Si", "Si", "Si", "Si", "Si", "C", "C", "C", "C", "C", "Si", "Si", "Si", "Si", "Si", "C", "C", "C", "C", "C", "Si", "Si", "Si", "Si", "Si", "C", "C", "C", "C", "C", "Si", "Si", "Si", "Si", "Si", "C", "C", "C", "C", "C", "Si", "Si", "Si", "Si", "Si", "C", "C", "C", "C", "C", "Si", "Si", "Si", "Si", "Si", "C", "C", "C", "C", "C", "Si", "Si", "Si", "Si", "Si", "C", "C", "C", "C", "C", "Si", "Si", "Si", "Si", "Si", "Ni", "Ni", "V", "V", "Ni", "Ni", "Ni", "Ni", "V", "V", "Ni", "Ni", "Ni", "Ni", "Ni", "Ni", "V", "V", "Ni", "Ni", "Ni", "Ni", "V", "V", "Ni", "Ni", "Ni", "Ni", "V", "V", "Ni", "Ni", "Ni", "Ni", "V", "V"], "cartesian_positions_angstrom": [[-1.537, 0.869, -15.524], [-6.685, -1.796, -15.486], [-4.082, 0.868, -15.485], [-1.538, 3.538, -15.439], [-6.714, 0.876, -15.439], [-4.052, 3.536, -15.439], [-5.386, 2.202, -13.874], [-5.382, -0.467, -13.875], [-2.838, 2.141, -13.716], [-0.237, 2.142, -13.718], [-0.239, 4.942, -13.695], [-2.836, -0.39, -13.696], [-1.538, 0.903, -12.347], [-3.688, 3.523, -12.262], [-7.08, 0.862, -12.262], [-4.318, 0.869, -12.2], [-6.452, -1.799, -12.199], [-1.539, 0.91, -10.43], [-3.15, 3.544, -10.421], [-7.619, 0.88, -10.421], [-4.567, 0.886, -10.33], [-6.202, -1.779, -10.33], [-1.538, 4.437, -9.874], [-0.015, 1.786, -9.741], [-3.062, 1.786, -9.741], [-4.639, -0.885, -9.724], [-6.129, 1.78, -9.724], [-1.538, 4.434, -7.936], [-0.011, 1.784, -7.861], [-3.066, 1.784, -7.861], [-4.624, -0.891, -7.851], [-6.144, 1.773, -7.851], [-3.068, -0.002, -7.254], [-0.008, -0.002, -7.254], [-1.539, 2.676, -7.238], [-6.158, -0.002, -7.223], [-4.61, 2.663, -7.223], [-6.155, -0.002, -5.337], [-3.072, -0.001, -5.354], [-4.614, 2.662, -5.337], [-0.005, -0.001, -5.354], [-1.538, 2.673, -5.346], [-0.003, 1.777, -4.72], [-4.612, -0.888, -4.718], [-6.156, 1.776, -4.718], [-1.538, 4.443, -4.718], [-3.074, 1.777, -4.72], [0.0, 1.776, -2.831], [-4.615, -0.888, -2.831], [-6.153, 1.776, -2.831], [-1.538, 4.441, -2.831], [-3.077, 1.776, -2.831], [-1.538, 0.888, -2.204], [-6.153, -1.776, -2.204], [0.0, 3.553, -2.204], [-3.077, 3.553, -2.204], [-4.615, 0.888, -2.204], [-1.538, 0.888, -0.317], [-6.153, -1.776, -0.317], [0.0, 3.553, -0.317], [-3.077, 3.553, -0.317], [-4.615, 0.888, -0.317], [-6.153, 0.0, 0.314], [-3.077, 0.0, 0.314], [-4.615, 2.664, 0.314], [0.0, 0.0, 0.314], [-1.538, 2.664, 0.314], [-6.153, 0.0, 2.206], [-3.077, 0.0, 2.206], [-4.615, 2.664, 2.206], [0.0, 0.0, 2.206], [-1.538, 2.664, 2.206], [-1.538, 0.888, 2.831], [-6.153, -1.776, 2.831], [0.0, 3.553, 2.831], [-3.077, 3.553, 2.831], [-4.615, 0.888, 2.831], [-1.541, 0.887, 4.722], [-6.154, -1.773, 4.719], [-0.0, 3.553, 4.719], [-3.074, 3.552, 4.722], [-4.615, 0.888, 4.719], [-0.004, 1.776, 5.347], [-4.611, -0.888, 5.347], [-6.154, 1.78, 5.341], [-1.536, 4.44, 5.351], [-3.08, 1.776, 5.35], [-6.154, 1.783, 7.221], [-0.008, 1.777, 7.239], [-4.608, -0.887, 7.238], [-1.531, 4.441, 7.249], [-3.086, 1.776, 7.249], [-6.154, 0.01, 7.848], [-3.068, -0.003, 7.871], [-1.548, 2.662, 7.872], [-7.674, 2.668, 7.878], [-4.634, 2.668, 7.877], [-6.154, -0.004, 9.706], [-3.063, -0.02, 9.781], [-7.658, 2.661, 9.774], [-4.65, 2.66, 9.774], [-1.554, 2.645, 9.782], [-3.137, 1.757, 10.352], [-1.48, 4.422, 10.352], [-7.668, -0.862, 10.422], [-4.64, -0.863, 10.42], [-6.154, 1.699, 10.512], [-4.777, 2.78, 12.088], [-7.538, -2.548, 12.087], [-2.568, 0.103, 12.274], [-2.054, 2.767, 12.273], [-4.893, 0.118, 12.454], [-7.423, 0.117, 12.459], [-1.052, 1.379, 13.933], [-3.574, 4.046, 13.934], [-6.155, -1.255, 13.938], [-6.157, 1.512, 13.949], [-1.041, 4.177, 13.948], [-3.581, 1.513, 13.946], [-4.881, 0.119, 15.558], [-4.888, 2.792, 15.638], [-7.434, 0.118, 15.558], [-7.425, -2.536, 15.636], [-2.326, 0.118, 15.606], [-2.298, 2.782, 15.607], [-1.035, 1.452, 17.265], [-1.032, 4.118, 17.265], [-3.589, 1.453, 17.264], [-3.588, -1.206, 17.267], [-6.159, -1.203, 17.265], [-6.157, 1.447, 17.262], [-4.883, 0.123, 18.933], [-4.89, 2.785, 18.92], [-7.428, 0.121, 18.926], [-7.429, -2.544, 18.928], [-2.309, 0.122, 18.914], [-2.314, 2.787, 18.906], [-1.045, 1.462, 20.571], [-1.047, 4.109, 20.567], [-3.576, 1.463, 20.569], [-3.578, -1.222, 20.567], [-6.157, -1.212, 20.586], [-6.157, 1.455, 20.585]]}}, {"contact_face": "(013)", "contact_strains_percent": [6.5, -5.4], "area_angstrom2": 65.6, "formula": "C64Ni56Si74V26", "electron_barrier_eV": 1.3, "hole_barrier_eV": 1.61, "interface_energy_J_per_m2": 1.39, "rough_electron_barrier_at_the_opposite_face_eV": 1.4, "k_mesh": [6, 2, 1], "largest_force_eV_per_angstrom": 0.105, "relaxation_settled": true, "thickest_mixed_layer_angstrom": 2.2, "contact_atoms": 82, "contact_atoms_over_3.6_angstrom_from_the_semiconductors": 46, "structure_from_the_learned_potential": {"lattice_angstrom": [[0.0, 5.329, 0.0], [-12.307, 0.0, 0.0], [5.958, 2.316, 36.418]], "species": ["Ni", "V", "Ni", "V", "Ni", "Ni", "Ni", "Ni", "Ni", "V", "Ni", "V", "Si", "Si", "V", "Ni", "Ni", "V", "V", "Ni", "Ni", "Ni", "Ni", "Ni", "Ni", "Si", "Si", "Si", "Si", "Si", "Si", "Si", "C", "C", "C", "C", "C", "C", "C", "C", "Si", "Si", "Si", "Si", "Si", "Si", "Si", "Si", "C", "C", "C", "C", "C", "C", "C", "C", "Si", "Si", "Si", "Si", "Si", "Si", "Si", "Si", "C", "C", "C", "C", "C", "C", "C", "C", "Si", "Si", "Si", "Si", "Si", "Si", "Si", "Si", "C", "C", "C", "C", "C", "C", "C", "C", "Si", "Si", "Si", "Si", "Si", "Si", "Si", "Si", "C", "C", "C", "C", "C", "C", "C", "C", "Si", "Si", "Si", "Si", "Si", "Si", "Si", "Si", "C", "C", "C", "C", "C", "C", "C", "C", "Si", "Si", "Si", "Si", "Si", "Si", "Si", "Si", "C", "C", "C", "C", "C", "C", "C", "C", "Si", "Si", "Si", "Si", "Si", "Si", "Si", "Si", "C", "C", "C", "C", "C", "C", "C", "C", "Si", "Si", "Si", "Si", "Si", "Si", "Si", "Si", "Ni", "Ni", "V", "Ni", "Ni", "Ni", "Si", "Ni", "Ni", "V", "Ni", "V", "Ni", "V", "Ni", "Ni", "V", "Ni", "Ni", "Ni", "Ni", "Ni", "V", "V", "Ni", "Ni", "Ni", "Ni", "V", "V", "V", "V", "Ni", "Ni", "Ni", "Ni", "Ni", "Ni", "Ni", "Ni", "V", "V", "V", "V", "Ni", "Ni", "Ni", "Ni", "Ni", "Ni", "Ni", "Ni", "V", "V", "V", "V", "Ni", "Ni", "Ni", "Ni"], "cartesian_positions_angstrom": [[-4.031, 2.167, -13.721], [-2.027, 3.422, -13.739], [-12.299, 4.828, -13.651], [-8.223, 4.753, -13.663], [-10.166, 0.876, -13.683], [-6.124, 0.871, -13.573], [-10.282, 3.424, -13.643], [-12.298, 1.996, -13.616], [-4.044, 4.612, -13.668], [-2.023, 0.728, -13.634], [-6.184, 3.461, -13.524], [-8.192, 2.118, -13.562], [-4.297, 0.709, -12.042], [-10.733, 4.988, -11.917], [-0.419, 3.347, -11.753], [-2.436, 2.094, -11.597], [-9.017, 3.592, -11.517], [-4.688, 3.184, -11.525], [-6.467, 5.059, -11.469], [-10.795, 1.975, -11.478], [-8.698, 0.698, -11.35], [-0.473, 0.558, -11.314], [-2.655, 4.658, -11.277], [-6.973, 2.483, -11.298], [-10.945, 4.05, -9.83], [-9.33, 2.148, -9.753], [-7.894, 4.383, -9.744], [-5.83, 1.537, -9.728], [-12.255, 2.049, -9.715], [-4.583, 4.736, -9.712], [-3.432, 1.613, -9.711], [-1.075, 4.404, -9.682], [-9.241, 1.794, -7.888], [-7.715, 4.431, -7.87], [-6.151, 1.757, -7.866], [-10.783, 4.434, -7.869], [-1.515, 4.448, -7.856], [-3.07, 1.777, -7.862], [-12.304, 1.78, -7.851], [-4.614, 4.437, -7.841], [-9.275, -0.002, -7.283], [-7.697, 2.65, -7.253], [-10.77, 2.703, -7.224], [-12.268, 0.0, -7.232], [-1.536, 2.663, -7.24], [-4.619, 2.661, -7.232], [-3.064, 5.323, -7.234], [-6.167, 5.316, -7.23], [-9.232, 0.006, -5.363], [-10.768, 2.662, -5.332], [-6.16, 5.322, -5.344], [-7.692, 2.66, -5.357], [-3.071, 5.325, -5.347], [-4.615, 2.661, -5.343], [-0.002, 0.008, -5.336], [-1.542, 2.666, -5.349], [-10.766, 4.444, -4.723], [0.002, 1.778, -4.714], [-7.702, 4.44, -4.724], [-9.232, 1.773, -4.721], [-4.616, 4.439, -4.718], [-6.157, 1.773, -4.719], [-1.532, 4.443, -4.716], [-3.076, 1.774, -4.716], [-10.768, 4.441, -2.831], [0.0, 1.776, -2.831], [-7.692, 4.441, -2.831], [-9.23, 1.776, -2.831], [-4.615, 4.441, -2.831], [-6.153, 1.776, -2.831], [-1.538, 4.441, -2.831], [-3.077, 1.776, -2.831], [0.0, 3.553, -2.204], [-1.538, 0.888, -2.204], [-9.23, 3.553, -2.204], [-10.768, 0.888, -2.204], [-6.153, 3.553, -2.204], [-7.692, 0.888, -2.204], [-3.077, 3.553, -2.204], [-4.615, 0.888, -2.204], [0.0, 3.553, -0.317], [-1.538, 0.888, -0.317], [-9.23, 3.553, -0.317], [-10.768, 0.888, -0.317], [-6.153, 3.553, -0.317], [-7.692, 0.888, -0.317], [-3.077, 3.553, -0.317], [-4.615, 0.888, -0.317], [-9.23, 0.0, 0.314], [-10.768, 2.664, 0.314], [-6.153, 5.329, 0.314], [-7.692, 2.664, 0.314], [-3.077, 5.329, 0.314], [-4.615, 2.664, 0.314], [0.0, 0.0, 0.314], [-1.538, 2.664, 0.314], [-9.23, 0.0, 2.206], [-10.768, 2.664, 2.206], [-6.153, 5.329, 2.206], [-7.692, 2.664, 2.206], [-3.077, 5.329, 2.206], [-4.615, 2.664, 2.206], [0.0, 0.0, 2.206], [-1.538, 2.664, 2.206], [0.0, 3.553, 2.831], [-1.538, 0.888, 2.831], [-9.23, 3.553, 2.831], [-10.768, 0.888, 2.831], [-6.153, 3.553, 2.831], [-7.692, 0.888, 2.831], [-3.077, 3.553, 2.831], [-4.615, 0.888, 2.831], [0.001, 3.557, 4.72], [-1.54, 0.886, 4.72], [-9.23, 3.554, 4.718], [-10.768, 0.892, 4.714], [-6.155, 3.556, 4.721], [-7.691, 0.89, 4.716], [-3.078, 3.547, 4.723], [-4.614, 0.886, 4.72], [-10.764, 4.448, 5.345], [-0.002, 1.778, 5.341], [-7.696, 4.446, 5.35], [-9.228, 1.776, 5.345], [-4.614, 4.438, 5.354], [-6.151, 1.778, 5.345], [-1.542, 4.438, 5.352], [-3.078, 1.77, 5.358], [-12.307, 1.776, 7.222], [-6.149, 1.78, 7.227], [-10.76, 4.455, 7.233], [-9.226, 1.78, 7.232], [-7.7, 4.454, 7.241], [-1.543, 4.432, 7.244], [-4.616, 4.436, 7.246], [-3.08, 1.765, 7.256], [-10.768, 2.675, 7.837], [-12.307, 5.329, 7.851], [-7.684, 2.672, 7.851], [-6.155, 5.336, 7.861], [-1.536, 2.65, 7.87], [-4.619, 2.66, 7.883], [-3.081, 5.315, 7.892], [-9.231, 0.017, 7.892], [-10.765, 2.685, 9.707], [-12.308, 5.328, 9.735], [-7.675, 2.676, 9.728], [-6.163, 0.01, 9.747], [-1.528, 2.626, 9.777], [-4.621, 2.648, 9.786], [-3.085, 5.299, 9.817], [-9.238, 0.031, 9.842], [-1.514, 4.412, 10.378], [-9.226, 1.847, 10.383], [-12.265, 1.77, 10.396], [-7.676, 4.434, 10.416], [-10.794, 4.429, 10.428], [-4.67, 4.433, 10.435], [-6.159, 1.768, 10.459], [-3.085, 1.764, 10.482], [-5.082, 3.093, 12.457], [-1.084, 3.303, 12.512], [-9.232, 0.374, 12.507], [-5.104, 0.429, 12.514], [-11.438, 1.732, 12.575], [-7.169, 1.744, 12.598], [-1.02, 0.492, 12.649], [-7.219, 4.399, 12.632], [-11.211, 4.414, 12.65], [-3.124, 4.495, 12.67], [-3.003, 1.751, 12.698], [-9.252, 3.018, 12.723], [-4.57, 4.427, 14.584], [-6.583, 3.088, 14.608], [-10.702, 0.462, 14.615], [-4.562, 1.766, 14.59], [-6.596, 0.423, 14.616], [-10.71, 3.058, 14.638], [-8.632, 1.734, 14.626], [-2.496, 3.151, 14.641], [-8.657, 4.43, 14.642], [-2.478, 0.406, 14.665], [-0.424, 4.437, 14.707], [-0.461, 1.818, 14.705], [-8.074, 3.09, 16.652], [-1.913, 4.431, 16.693], [-8.067, 0.425, 16.669], [-1.924, 1.771, 16.685], [-3.963, 3.098, 16.65], [-10.113, 4.432, 16.674], [-3.966, 0.434, 16.647], [-10.107, 1.758, 16.68], [-12.151, 3.099, 16.69], [-6.006, 4.423, 16.641], [-12.15, 0.443, 16.686], [-6.004, 1.763, 16.64], [-5.456, 3.092, 18.681], [-11.618, 4.423, 18.717], [-5.458, 0.435, 18.683], [-11.616, 1.77, 18.724], [-1.35, 3.104, 18.735], [-7.491, 4.424, 18.689], [-1.35, 0.441, 18.734], [-7.494, 1.759, 18.694], [-9.544, 3.094, 18.688], [-3.39, 4.436, 18.702], [-9.543, 0.423, 18.694], [-3.387, 1.763, 18.711], [-2.803, 3.104, 20.742], [-8.957, 4.408, 20.711], [-2.815, 0.431, 20.766], [-8.975, 1.758, 20.711], [-11.014, 3.087, 20.727], [-4.869, 4.431, 20.704], [-11.039, 0.415, 20.701], [-4.854, 1.778, 20.718], [-6.91, 3.083, 20.726], [-0.748, 4.445, 20.804], [-6.879, 0.423, 20.755], [-0.734, 1.782, 20.82]]}, "structure_relaxed_in_r2scan": {"lattice_angstrom": [[0.0, 5.329, 0.0], [-12.307, 0.0, 0.0], [5.968, 2.318, 36.394]], "species": ["Ni", "V", "Ni", "V", "Ni", "Ni", "Ni", "Ni", "Ni", "V", "Ni", "V", "Si", "Si", "V", "Ni", "Ni", "V", "V", "Ni", "Ni", "Ni", "Ni", "Ni", "Ni", "Si", "Si", "Si", "Si", "Si", "Si", "Si", "C", "C", "C", "C", "C", "C", "C", "C", "Si", "Si", "Si", "Si", "Si", "Si", "Si", "Si", "C", "C", "C", "C", "C", "C", "C", "C", "Si", "Si", "Si", "Si", "Si", "Si", "Si", "Si", "C", "C", "C", "C", "C", "C", "C", "C", "Si", "Si", "Si", "Si", "Si", "Si", "Si", "Si", "C", "C", "C", "C", "C", "C", "C", "C", "Si", "Si", "Si", "Si", "Si", "Si", "Si", "Si", "C", "C", "C", "C", "C", "C", "C", "C", "Si", "Si", "Si", "Si", "Si", "Si", "Si", "Si", "C", "C", "C", "C", "C", "C", "C", "C", "Si", "Si", "Si", "Si", "Si", "Si", "Si", "Si", "C", "C", "C", "C", "C", "C", "C", "C", "Si", "Si", "Si", "Si", "Si", "Si", "Si", "Si", "C", "C", "C", "C", "C", "C", "C", "C", "Si", "Si", "Si", "Si", "Si", "Si", "Si", "Si", "Ni", "Ni", "V", "Ni", "Ni", "Ni", "Si", "Ni", "Ni", "V", "Ni", "V", "Ni", "V", "Ni", "Ni", "V", "Ni", "Ni", "Ni", "Ni", "Ni", "V", "V", "Ni", "Ni", "Ni", "Ni", "V", "V", "V", "V", "Ni", "Ni", "Ni", "Ni", "Ni", "Ni", "Ni", "Ni", "V", "V", "V", "V", "Ni", "Ni", "Ni", "Ni", "Ni", "Ni", "Ni", "Ni", "V", "V", "V", "V", "Ni", "Ni", "Ni", "Ni"], "cartesian_positions_angstrom": [[-4.084, 2.182, -13.731], [-2.095, 3.452, -13.684], [-12.344, 4.85, -13.625], [-8.276, 4.773, -13.634], [-10.216, 0.872, -13.68], [-6.169, 0.883, -13.595], [-10.333, 3.447, -13.629], [-12.335, 1.991, -13.605], [-4.123, 4.62, -13.676], [-2.075, 0.75, -13.645], [-6.247, 3.455, -13.492], [-8.241, 2.129, -13.548], [-4.262, 0.709, -12.046], [-10.75, 4.998, -11.88], [-0.437, 3.358, -11.763], [-2.449, 2.106, -11.595], [-9.038, 3.612, -11.499], [-4.732, 3.115, -11.498], [-6.438, 5.105, -11.47], [-10.78, 1.975, -11.469], [-8.67, 0.679, -11.349], [-0.492, 0.579, -11.322], [-2.681, 4.645, -11.206], [-7.023, 2.502, -11.249], [-10.959, 4.061, -9.802], [-9.303, 2.125, -9.761], [-7.843, 4.368, -9.753], [-5.823, 1.536, -9.71], [-12.245, 2.064, -9.717], [-4.59, 4.726, -9.704], [-3.423, 1.565, -9.71], [-1.055, 4.402, -9.671], [-9.228, 1.794, -7.901], [-7.699, 4.427, -7.886], [-6.138, 1.754, -7.856], [-10.774, 4.439, -7.848], [-1.504, 4.45, -7.858], [-3.059, 1.774, -7.868], [-12.291, 1.781, -7.861], [-4.607, 4.433, -7.835], [-9.258, -0.006, -7.289], [-7.687, 2.651, -7.257], [-10.759, 2.703, -7.233], [-12.262, 0.001, -7.231], [-1.522, 2.665, -7.246], [-4.608, 2.659, -7.229], [-3.057, 5.322, -7.235], [-6.157, 5.313, -7.227], [-9.223, 0.006, -5.366], [-10.762, 2.659, -5.336], [-6.155, 5.32, -5.34], [-7.687, 2.661, -5.358], [-3.066, 5.326, -5.343], [-4.609, 2.659, -5.34], [0.003, 0.009, -5.334], [-1.534, 2.666, -5.35], [-10.761, 4.444, -4.727], [0.008, 1.777, -4.716], [-7.697, 4.439, -4.725], [-9.228, 1.772, -4.723], [-4.61, 4.438, -4.718], [-6.154, 1.772, -4.72], [-1.528, 4.443, -4.718], [-3.068, 1.775, -4.718], [-10.768, 4.441, -2.831], [0.0, 1.776, -2.831], [-7.692, 4.441, -2.831], [-9.23, 1.776, -2.831], [-4.615, 4.441, -2.831], [-6.153, 1.776, -2.831], [-1.538, 4.441, -2.831], [-3.077, 1.776, -2.831], [0.0, 3.553, -2.204], [-1.538, 0.888, -2.204], [-9.23, 3.553, -2.204], [-10.768, 0.888, -2.204], [-6.153, 3.553, -2.204], [-7.692, 0.888, -2.204], [-3.077, 3.553, -2.204], [-4.615, 0.888, -2.204], [0.0, 3.553, -0.317], [-1.538, 0.888, -0.317], [-9.23, 3.553, -0.317], [-10.768, 0.888, -0.317], [-6.153, 3.553, -0.317], [-7.692, 0.888, -0.317], [-3.077, 3.553, -0.317], [-4.615, 0.888, -0.317], [-9.23, 0.0, 0.314], [-10.768, 2.664, 0.314], [-6.153, 5.329, 0.314], [-7.692, 2.664, 0.314], [-3.077, 5.329, 0.314], [-4.615, 2.664, 0.314], [0.0, 0.0, 0.314], [-1.538, 2.664, 0.314], [-9.23, 0.0, 2.206], [-10.768, 2.664, 2.206], [-6.153, 5.329, 2.206], [-7.692, 2.664, 2.206], [-3.077, 5.329, 2.206], [-4.615, 2.664, 2.206], [0.0, 0.0, 2.206], [-1.538, 2.664, 2.206], [0.0, 3.553, 2.831], [-1.538, 0.888, 2.831], [-9.23, 3.553, 2.831], [-10.768, 0.888, 2.831], [-6.153, 3.553, 2.831], [-7.692, 0.888, 2.831], [-3.077, 3.553, 2.831], [-4.615, 0.888, 2.831], [-0.0, 3.554, 4.721], [-1.541, 0.883, 4.722], [-9.231, 3.552, 4.718], [-10.769, 0.89, 4.713], [-6.155, 3.554, 4.721], [-7.69, 0.889, 4.714], [-3.078, 3.544, 4.725], [-4.614, 0.883, 4.721], [-10.765, 4.446, 5.342], [-0.002, 1.774, 5.34], [-7.697, 4.446, 5.344], [-9.229, 1.773, 5.34], [-4.614, 4.436, 5.352], [-6.151, 1.777, 5.341], [-1.542, 4.435, 5.352], [-3.079, 1.766, 5.359], [-12.305, 1.772, 7.22], [-6.152, 1.776, 7.221], [-10.763, 4.452, 7.23], [-9.228, 1.777, 7.226], [-7.7, 4.451, 7.234], [-1.544, 4.428, 7.246], [-4.616, 4.431, 7.244], [-3.081, 1.756, 7.265], [-10.767, 2.673, 7.837], [-12.307, 5.326, 7.858], [-7.687, 2.671, 7.848], [-6.156, 5.334, 7.857], [-1.532, 2.644, 7.87], [-4.626, 2.655, 7.884], [-3.083, 5.301, 7.899], [-9.232, 0.012, 7.886], [-10.763, 2.686, 9.707], [-12.309, 5.327, 9.742], [-7.683, 2.68, 9.722], [-6.168, 0.01, 9.732], [-1.525, 2.621, 9.766], [-4.63, 2.647, 9.784], [-3.089, 5.29, 9.838], [-9.237, 0.019, 9.827], [-1.509, 4.398, 10.38], [-9.226, 1.835, 10.377], [-12.262, 1.773, 10.405], [-7.675, 4.437, 10.418], [-10.789, 4.43, 10.447], [-4.69, 4.431, 10.438], [-6.172, 1.763, 10.458], [-3.089, 1.769, 10.484], [-5.023, 3.096, 12.467], [-1.057, 3.352, 12.537], [-9.203, 0.383, 12.509], [-5.063, 0.461, 12.541], [-11.438, 1.735, 12.584], [-7.131, 1.758, 12.6], [-0.971, 0.468, 12.66], [-7.194, 4.4, 12.644], [-11.176, 4.424, 12.682], [-3.096, 4.52, 12.657], [-2.939, 1.741, 12.706], [-9.235, 3.011, 12.727], [-4.553, 4.425, 14.586], [-6.56, 3.097, 14.61], [-10.679, 0.481, 14.62], [-4.554, 1.771, 14.598], [-6.58, 0.427, 14.622], [-10.704, 3.053, 14.631], [-8.608, 1.751, 14.629], [-2.481, 3.155, 14.638], [-8.637, 4.44, 14.642], [-2.455, 0.399, 14.672], [-0.401, 4.432, 14.734], [-0.455, 1.809, 14.708], [-8.067, 3.101, 16.647], [-1.909, 4.437, 16.706], [-8.066, 0.434, 16.662], [-1.928, 1.773, 16.678], [-3.96, 3.103, 16.657], [-10.11, 4.434, 16.659], [-3.969, 0.436, 16.656], [-10.104, 1.766, 16.674], [-12.149, 3.095, 16.697], [-6.002, 4.432, 16.646], [-12.147, 0.449, 16.698], [-6.006, 1.766, 16.638], [-5.468, 3.096, 18.677], [-11.628, 4.422, 18.709], [-5.475, 0.44, 18.678], [-11.63, 1.773, 18.718], [-1.361, 3.105, 18.737], [-7.502, 4.43, 18.685], [-1.359, 0.445, 18.734], [-7.504, 1.757, 18.694], [-9.552, 3.098, 18.68], [-3.401, 4.442, 18.71], [-9.56, 0.426, 18.68], [-3.395, 1.768, 18.711], [-2.83, 3.109, 20.731], [-8.986, 4.417, 20.692], [-2.844, 0.437, 20.764], [-9.015, 1.76, 20.695], [-11.043, 3.093, 20.703], [-4.897, 4.436, 20.701], [-11.073, 0.414, 20.69], [-4.886, 1.78, 20.704], [-6.949, 3.085, 20.709], [-0.783, 4.448, 20.784], [-6.909, 0.429, 20.788], [-0.761, 1.78, 20.828]]}}, {"contact_face": "(001)", "contact_strains_percent": [6.5, 1.6], "area_angstrom2": 57.4, "formula": "C56Ni47Si65V18", "electron_barrier_eV": 1.06, "hole_barrier_eV": 1.84, "interface_energy_J_per_m2": 1.5, "rough_electron_barrier_at_the_opposite_face_eV": 1.47, "k_mesh": [6, 4, 1], "largest_force_eV_per_angstrom": 0.097, "relaxation_settled": true, "thickest_mixed_layer_angstrom": 0.5, "contact_atoms": 65, "contact_atoms_over_3.6_angstrom_from_the_semiconductors": 38, "structure_from_the_learned_potential": {"lattice_angstrom": [[0.0, 5.329, 0.0], [-10.768, -2.664, 0.0], [-0.255, 2.178, 35.478]], "species": ["V", "V", "V", "V", "V", "V", "Ni", "Ni", "Ni", "Ni", "Ni", "Ni", "Ni", "Ni", "Ni", "Ni", "Ni", "Ni", "Ni", "Si", "Si", "Si", "Si", "Si", "Si", "Si", "C", "C", "C", "C", "C", "C", "C", "Si", "Si", "Si", "Si", "Si", "Si", "Si", "C", "C", "C", "C", "C", "C", "C", "Si", "Si", "Si", "Si", "Si", "Si", "Si", "C", "C", "C", "C", "C", "C", "C", "Si", "Si", "Si", "Si", "Si", "Si", "Si", "C", "C", "C", "C", "C", "C", "C", "Si", "Si", "Si", "Si", "Si", "Si", "Si", "C", "C", "C", "C", "C", "C", "C", "Si", "Si", "Si", "Si", "Si", "Si", "Si", "C", "C", "C", "C", "C", "C", "C", "Si", "Si", "Si", "Si", "Si", "Si", "Si", "C", "C", "C", "C", "C", "C", "C", "Si", "Si", "Si", "Si", "Si", "Si", "Si", "C", "C", "C", "C", "C", "C", "C", "Si", "Si", "Si", "Si", "Si", "Si", "Si", "Ni", "Ni", "Ni", "Ni", "Si", "Si", "Ni", "Ni", "Ni", "Ni", "Ni", "Ni", "V", "V", "V", "V", "V", "V", "Ni", "Ni", "Ni", "Ni", "Ni", "Ni", "Ni", "Ni", "Ni", "Ni", "Ni", "Ni", "V", "V", "V", "V", "V", "V", "Ni", "Ni", "Ni", "Ni", "Ni", "Ni", "Ni", "Ni", "Ni", "Ni", "Ni", "Ni"], "cartesian_positions_angstrom": [[-2.482, 3.239, -13.669], [-9.824, -2.09, -13.666], [-9.758, 0.579, -13.652], [-2.546, 0.581, -13.642], [-6.161, 3.222, -13.602], [-6.159, 0.524, -13.478], [-4.213, 2.038, -12.44], [-8.139, -0.826, -12.43], [-8.099, 2.032, -12.441], [-4.172, -0.823, -12.429], [-0.761, 1.871, -12.417], [-0.773, 4.534, -12.416], [-6.154, 3.719, -11.143], [-9.905, 0.491, -11.039], [-2.4, 0.493, -11.04], [-9.892, -2.129, -10.984], [-2.417, 3.202, -10.988], [-4.984, 0.649, -10.791], [-7.326, 0.643, -10.79], [-0.596, 1.82, -9.889], [-0.94, 4.483, -9.891], [-4.288, 4.142, -9.84], [-8.018, -1.192, -9.837], [-6.158, 2.086, -9.625], [-3.445, 1.796, -9.635], [-8.862, 1.793, -9.633], [-0.088, 1.775, -7.939], [-1.452, 4.439, -7.94], [-7.745, -0.918, -7.907], [-4.565, -0.918, -7.909], [-3.116, 1.77, -7.8], [-9.193, 1.77, -7.798], [-6.154, 1.824, -7.776], [-6.155, -0.012, -7.326], [-3.032, -0.022, -7.28], [-9.276, -0.022, -7.279], [-10.754, -2.649, -7.252], [-1.555, 2.68, -7.252], [-4.616, 2.679, -7.164], [-7.694, 2.679, -7.163], [-9.246, -0.01, -5.366], [-6.154, -0.01, -5.39], [-7.695, 2.669, -5.3], [-3.064, -0.01, -5.367], [-4.614, 2.668, -5.301], [0.0, 0.008, -5.353], [-1.541, 2.673, -5.353], [-0.006, 1.778, -4.721], [-7.695, -0.881, -4.722], [-9.238, 1.772, -4.72], [-4.614, -0.881, -4.722], [-6.154, 1.767, -4.715], [-1.535, 4.442, -4.721], [-3.07, 1.771, -4.72], [0.0, 1.776, -2.831], [-7.692, -0.888, -2.831], [-9.23, 1.776, -2.831], [-4.615, -0.888, -2.831], [-6.153, 1.776, -2.831], [-1.538, 4.441, -2.831], [-3.077, 1.776, -2.831], [-1.538, 0.888, -2.204], [-9.23, -1.776, -2.204], [0.0, 3.553, -2.204], [-6.153, 3.553, -2.204], [-7.692, 0.888, -2.204], [-3.077, 3.553, -2.204], [-4.615, 0.888, -2.204], [-1.538, 0.888, -0.317], [-9.23, -1.776, -0.317], [0.0, 3.553, -0.317], [-6.153, 3.553, -0.317], [-7.692, 0.888, -0.317], [-3.077, 3.553, -0.317], [-4.615, 0.888, -0.317], [-9.23, 0.0, 0.314], [-6.153, 0.0, 0.314], [-7.692, 2.664, 0.314], [-3.077, 0.0, 0.314], [-4.615, 2.664, 0.314], [0.0, 0.0, 0.314], [-1.538, 2.664, 0.314], [-9.23, 0.0, 2.206], [-6.153, 0.0, 2.206], [-7.692, 2.664, 2.206], [-3.077, 0.0, 2.206], [-4.615, 2.664, 2.206], [0.0, 0.0, 2.206], [-1.538, 2.664, 2.206], [-1.538, 0.888, 2.831], [-9.23, -1.776, 2.831], [0.0, 3.553, 2.831], [-6.153, 3.553, 2.831], [-7.692, 0.888, 2.831], [-3.077, 3.553, 2.831], [-4.615, 0.888, 2.831], [-1.536, 0.89, 4.72], [-9.227, -1.778, 4.723], [-0.002, 3.551, 4.722], [-6.153, 3.554, 4.727], [-7.693, 0.889, 4.721], [-3.077, 3.553, 4.727], [-4.615, 0.89, 4.72], [0.005, 1.773, 5.345], [-7.691, -0.883, 5.346], [-9.234, 1.773, 5.345], [-4.615, -0.881, 5.348], [-6.155, 1.773, 5.346], [-1.538, 4.445, 5.344], [-3.075, 1.773, 5.347], [-6.159, 1.77, 7.239], [-1.536, 4.451, 7.238], [-4.616, -0.872, 7.246], [-9.239, 1.77, 7.238], [-3.072, 1.77, 7.242], [-10.76, -0.894, 7.239], [-7.692, -0.877, 7.242], [-4.618, 2.679, 7.833], [-7.702, 2.673, 7.838], [-1.526, 2.676, 7.838], [-9.233, -0.003, 7.877], [-3.069, -0.011, 7.892], [-10.766, 2.661, 7.878], [-6.159, -0.004, 7.899], [-4.62, 2.693, 9.709], [-7.7, 2.675, 9.71], [-1.53, 2.677, 9.711], [-3.061, -0.021, 9.806], [-9.244, -0.018, 9.796], [-10.764, 2.645, 9.794], [-6.17, -0.007, 9.816], [-3.081, 1.809, 10.246], [-6.154, 1.817, 10.302], [-9.172, 1.762, 10.378], [-0.061, 1.756, 10.388], [-7.762, -0.934, 10.507], [-4.611, -0.903, 10.481], [-1.47, 4.391, 10.532], [-2.967, 0.153, 11.945], [-6.253, 0.019, 11.958], [-10.174, 2.775, 12.049], [-9.837, 0.149, 12.048], [-6.329, 2.796, 12.421], [-2.885, 2.519, 12.454], [-1.198, 4.053, 13.01], [-8.131, -1.273, 13.055], [-4.528, 4.025, 13.178], [-8.125, 1.44, 13.159], [-1.008, 1.457, 13.185], [-4.687, 1.362, 13.346], [-2.78, 0.164, 14.45], [-9.96, 2.74, 14.401], [-10.017, 0.088, 14.402], [-6.455, 0.024, 14.464], [-6.411, 2.695, 14.754], [-2.828, 2.794, 14.761], [-0.976, 4.106, 15.635], [-4.629, 4.111, 15.74], [-8.239, -1.248, 15.661], [-0.982, 1.417, 15.692], [-4.613, 1.402, 15.806], [-8.24, 1.395, 15.692], [-2.784, 0.066, 16.914], [-6.449, 0.085, 16.938], [-10.001, 0.085, 16.915], [-2.806, 2.747, 17.028], [-6.431, 2.758, 17.048], [-9.981, 2.75, 16.917], [-4.626, 1.406, 18.224], [-8.217, 1.415, 18.188], [-0.997, 4.081, 18.146], [-4.628, 4.089, 18.209], [-8.222, -1.242, 18.183], [-1.003, 1.406, 18.155], [-2.819, 0.078, 19.398], [-6.423, 0.083, 19.436], [-9.99, 0.08, 19.395], [-2.818, 2.744, 19.442], [-6.419, 2.744, 19.504], [-9.99, 2.743, 19.402], [-4.618, 1.41, 20.639], [-8.21, 1.412, 20.63], [-1.016, 4.083, 20.579], [-4.62, 4.078, 20.63], [-8.21, -1.254, 20.624], [-1.018, 1.411, 20.583]]}, "structure_relaxed_in_r2scan": {"lattice_angstrom": [[0.0, 5.329, 0.0], [-10.768, -2.664, 0.0], [-0.253, 2.166, 35.508]], "species": ["V", "V", "V", "V", "V", "V", "Ni", "Ni", "Ni", "Ni", "Ni", "Ni", "Ni", "Ni", "Ni", "Ni", "Ni", "Ni", "Ni", "Si", "Si", "Si", "Si", "Si", "Si", "Si", "C", "C", "C", "C", "C", "C", "C", "Si", "Si", "Si", "Si", "Si", "Si", "Si", "C", "C", "C", "C", "C", "C", "C", "Si", "Si", "Si", "Si", "Si", "Si", "Si", "C", "C", "C", "C", "C", "C", "C", "Si", "Si", "Si", "Si", "Si", "Si", "Si", "C", "C", "C", "C", "C", "C", "C", "Si", "Si", "Si", "Si", "Si", "Si", "Si", "C", "C", "C", "C", "C", "C", "C", "Si", "Si", "Si", "Si", "Si", "Si", "Si", "C", "C", "C", "C", "C", "C", "C", "Si", "Si", "Si", "Si", "Si", "Si", "Si", "C", "C", "C", "C", "C", "C", "C", "Si", "Si", "Si", "Si", "Si", "Si", "Si", "C", "C", "C", "C", "C", "C", "C", "Si", "Si", "Si", "Si", "Si", "Si", "Si", "Ni", "Ni", "Ni", "Ni", "Si", "Si", "Ni", "Ni", "Ni", "Ni", "Ni", "Ni", "V", "V", "V", "V", "V", "V", "Ni", "Ni", "Ni", "Ni", "Ni", "Ni", "Ni", "Ni", "Ni", "Ni", "Ni", "Ni", "V", "V", "V", "V", "V", "V", "Ni", "Ni", "Ni", "Ni", "Ni", "Ni", "Ni", "Ni", "Ni", "Ni", "Ni", "Ni"], "cartesian_positions_angstrom": [[-2.481, 3.246, -13.672], [-9.824, -2.082, -13.667], [-9.766, 0.585, -13.667], [-2.539, 0.585, -13.657], [-6.161, 3.246, -13.635], [-6.155, 0.533, -13.471], [-4.236, 2.064, -12.448], [-8.125, -0.819, -12.461], [-8.076, 2.056, -12.448], [-4.181, -0.816, -12.457], [-0.774, 1.877, -12.413], [-0.763, 4.54, -12.412], [-6.153, 3.67, -11.176], [-9.88, 0.503, -11.066], [-2.425, 0.505, -11.062], [-9.845, -2.1, -11.026], [-2.461, 3.228, -11.028], [-4.976, 0.63, -10.805], [-7.332, 0.623, -10.804], [-0.544, 1.805, -9.883], [-0.995, 4.47, -9.882], [-4.342, 4.117, -9.81], [-7.964, -1.217, -9.807], [-6.158, 2.06, -9.623], [-3.44, 1.819, -9.632], [-8.867, 1.817, -9.633], [-0.079, 1.777, -7.94], [-1.46, 4.441, -7.94], [-7.738, -0.919, -7.896], [-4.57, -0.918, -7.898], [-3.114, 1.773, -7.803], [-9.195, 1.773, -7.803], [-6.154, 1.817, -7.778], [-6.154, -0.01, -7.315], [-3.037, -0.016, -7.278], [-9.27, -0.016, -7.277], [-10.758, -2.65, -7.253], [-1.55, 2.678, -7.253], [-4.616, 2.673, -7.158], [-7.693, 2.672, -7.157], [-9.243, -0.01, -5.361], [-6.154, -0.012, -5.379], [-7.693, 2.663, -5.296], [-3.063, -0.01, -5.362], [-4.615, 2.665, -5.297], [0.002, 0.008, -5.351], [-1.541, 2.672, -5.351], [-0.004, 1.778, -4.723], [-7.695, -0.887, -4.722], [-9.239, 1.771, -4.72], [-4.612, -0.885, -4.722], [-6.153, 1.764, -4.714], [-1.535, 4.441, -4.723], [-3.069, 1.772, -4.721], [0.0, 1.776, -2.831], [-7.692, -0.888, -2.831], [-9.23, 1.776, -2.831], [-4.615, -0.888, -2.831], [-6.153, 1.776, -2.831], [-1.538, 4.441, -2.831], [-3.077, 1.776, -2.831], [-1.538, 0.888, -2.204], [-9.23, -1.776, -2.204], [0.0, 3.553, -2.204], [-6.153, 3.553, -2.204], [-7.692, 0.888, -2.204], [-3.077, 3.553, -2.204], [-4.615, 0.888, -2.204], [-1.538, 0.888, -0.317], [-9.23, -1.776, -0.317], [0.0, 3.553, -0.317], [-6.153, 3.553, -0.317], [-7.692, 0.888, -0.317], [-3.077, 3.553, -0.317], [-4.615, 0.888, -0.317], [-9.23, 0.0, 0.314], [-6.153, 0.0, 0.314], [-7.692, 2.664, 0.314], [-3.077, 0.0, 0.314], [-4.615, 2.664, 0.314], [0.0, 0.0, 0.314], [-1.538, 2.664, 0.314], [-9.23, 0.0, 2.206], [-6.153, 0.0, 2.206], [-7.692, 2.664, 2.206], [-3.077, 0.0, 2.206], [-4.615, 2.664, 2.206], [0.0, 0.0, 2.206], [-1.538, 2.664, 2.206], [-1.538, 0.888, 2.831], [-9.23, -1.776, 2.831], [0.0, 3.553, 2.831], [-6.153, 3.553, 2.831], [-7.692, 0.888, 2.831], [-3.077, 3.553, 2.831], [-4.615, 0.888, 2.831], [-1.536, 0.89, 4.716], [-9.226, -1.776, 4.72], [-0.005, 3.552, 4.72], [-6.151, 3.555, 4.725], [-7.694, 0.89, 4.717], [-3.078, 3.555, 4.725], [-4.615, 0.891, 4.716], [0.004, 1.774, 5.343], [-7.69, -0.881, 5.346], [-9.235, 1.774, 5.342], [-4.615, -0.878, 5.348], [-6.155, 1.774, 5.344], [-1.54, 4.447, 5.346], [-3.075, 1.773, 5.344], [-6.158, 1.774, 7.232], [-1.538, 4.453, 7.236], [-4.616, -0.868, 7.24], [-9.239, 1.775, 7.23], [-3.072, 1.773, 7.232], [-10.76, -0.889, 7.23], [-7.692, -0.875, 7.236], [-4.615, 2.683, 7.828], [-7.704, 2.677, 7.838], [-1.526, 2.677, 7.84], [-9.233, 0.002, 7.874], [-3.07, -0.004, 7.894], [-10.766, 2.667, 7.874], [-6.16, -0.001, 7.896], [-4.614, 2.7, 9.689], [-7.706, 2.68, 9.703], [-1.526, 2.679, 9.705], [-3.059, -0.005, 9.807], [-9.241, -0.013, 9.783], [-10.758, 2.652, 9.784], [-6.172, 0.001, 9.809], [-3.08, 1.831, 10.266], [-6.153, 1.836, 10.274], [-9.171, 1.762, 10.385], [-0.059, 1.762, 10.388], [-7.767, -0.931, 10.52], [-4.615, -0.899, 10.48], [-1.464, 4.398, 10.524], [-2.985, 0.104, 11.953], [-6.247, 0.06, 11.957], [-10.168, 2.762, 12.08], [-9.83, 0.107, 12.078], [-6.317, 2.627, 12.426], [-2.911, 2.573, 12.432], [-1.196, 4.035, 13.035], [-8.059, -1.288, 13.058], [-4.592, 4.005, 13.17], [-8.162, 1.432, 13.208], [-1.043, 1.431, 13.213], [-4.633, 1.343, 13.397], [-2.78, 0.095, 14.47], [-9.955, 2.743, 14.409], [-10.033, 0.071, 14.405], [-6.449, 0.082, 14.468], [-6.4, 2.722, 14.756], [-2.822, 2.756, 14.751], [-0.967, 4.091, 15.658], [-4.628, 4.108, 15.749], [-8.233, -1.237, 15.669], [-0.995, 1.401, 15.719], [-4.61, 1.407, 15.836], [-8.239, 1.403, 15.716], [-2.78, 0.062, 16.928], [-6.452, 0.075, 16.938], [-9.996, 0.078, 16.919], [-2.797, 2.747, 17.031], [-6.438, 2.755, 17.054], [-9.98, 2.749, 16.921], [-4.62, 1.41, 18.238], [-8.218, 1.413, 18.2], [-0.995, 4.078, 18.165], [-4.626, 4.086, 18.22], [-8.218, -1.244, 18.197], [-1.004, 1.406, 18.178], [-2.814, 0.08, 19.419], [-6.422, 0.083, 19.435], [-9.989, 0.08, 19.416], [-2.813, 2.744, 19.462], [-6.418, 2.741, 19.522], [-9.992, 2.744, 19.416], [-4.621, 1.41, 20.651], [-8.207, 1.416, 20.643], [-1.007, 4.087, 20.606], [-4.614, 4.07, 20.645], [-8.216, -1.26, 20.641], [-1.019, 1.415, 20.612]]}}], "notes_on_the_results": {"notes": ["in 1 of its 3 cells the two crystals have mixed, so the interface isn't abrupt: the barrier there is that of the mixed layer found, and not of the contact's own crystal and face, and the interface energy includes the heat of that reaction, as far as this thin cell and short search let it go", "the search could add or remove atoms at the chemical potentials given, as if from a reservoir, and the interface energy includes what that gained; had the two crystals been their only source, with pure elements left over, the same cells would give 1.96 J/m², or less if those elements reacted in turn"]}, "run_times": ["structure search with the learned potential PET-MAD, 6 runs (143 to 249 atoms): 793 to 1,234 s each on 16 vCPUs (AMD EPYC, Intel Xeon).", "r²SCAN relaxation in our DFT code, 3 runs (143 to 220 atoms): 276 to 626 s each on 16 vCPUs (AMD EPYC, Intel Xeon).", "r²SCAN single point in our DFT code (143 atoms): 1,005 s on 16 vCPUs (AMD EPYC).", "r²SCAN single point in our DFT code, 2 runs (186 to 220 atoms): 207 to 313 s each on 16 vCPUs (AMD EPYC)."]}